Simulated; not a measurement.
{"formula": "SrBrF", "space_group": "P4/nmm", "property": "Seebeck coefficient against doping and temperature", "of": {"carriers": "holes"}, "method": {"name": "Boltzmann equation at a constant relaxation time, on r²SCAN's bands with spin–orbit coupling", "program": "The DFT code and BoltzTraP2 26.3.1", "known_error": "In our only tests with gaps over 1 eV in r²SCAN, on three oxides and TiCoSb, whose gaps reach 2.2 eV, it fell short of all 14 measured coefficients, typically by a third."}, "notes": ["BoltzTraP2 interpolated the bands from 78 k-points that symmetry leaves distinct, and misses further points near the edges by about 2 meV.", "Each mass is that of one parabolic band with as many holes and the same conductivity or Seebeck coefficient.", "The values without an axis are for grains of all orientations side by side.", "While one sign of carrier conducts, the coefficient depends on how the relaxation time changes with energy, and not on its length. The second set of values has scattering in proportion to the density of states, which in doped crystals missed measurements by more, nearly always falling short, and sometimes had the wrong sign.", "Doping only moves the Fermi level in the static crystal's bands, which is crude at 10²¹ per cm³. Phonon drag and polarons are left out, and whether the crystal can be so doped or so heated isn't calculated.", "The remaining notes are on the crystal's structure and ground state.", "The gap of a halide in r²SCAN is typically 25 to 35% too narrow, by our tests."], "caution": "Some of these results are doubtful; see the notes after them.", "values": {"net_doping_per_cm3": [1e+18, 1e+19, 1e+20, 1e+21], "seebeck_coefficient_microvolt_per_K": {"300 K": [654, 457, 268, 120], "600 K": [777, 579, 383, 201], "900 K": [834, 635, 438, 245]}, "seebeck_coefficient_with_scattering_by_density_of_states_microvolt_per_K": {"300 K": [552, 355, 170, 52], "600 K": [685, 487, 292, 126], "900 K": [760, 562, 366, 184]}, "seebeck_coefficient_by_axis_microvolt_per_K": {"a": {"300 K": [647, 450, 261, 116], "600 K": [777, 579, 383, 204], "900 K": [837, 638, 441, 250]}, "c": {"300 K": [722, 524, 332, 140], "600 K": [778, 579, 381, 180], "900 K": [810, 612, 413, 214]}}, "conductivity_over_relaxation_time_1e18_per_ohm_m_s": {"300 K": [0.008, 0.079, 0.74, 5.7], "600 K": [0.0054, 0.054, 0.53, 4.8], "900 K": [0.0044, 0.044, 0.44, 4.1]}, "conductivity_over_relaxation_time_by_axis_1e18_per_ohm_m_s": {"a": {"300 K": [0.011, 0.11, 1.0, 7.1], "600 K": [0.007, 0.07, 0.69, 6.1], "900 K": [0.0058, 0.058, 0.57, 5.4]}, "c": {"300 K": [0.0023, 0.023, 0.24, 2.7], "600 K": [0.0021, 0.021, 0.21, 2.0], "900 K": [0.0016, 0.016, 0.16, 1.5]}}, "fermi_level_below_the_valence_band_top_eV": {"300 K": [-0.13, -0.07, -0.01, 0.08], "600 K": [-0.34, -0.22, -0.1, 0.04], "900 K": [-0.57, -0.39, -0.21, -0.02]}, "conductivity_mass_in_electron_masses": {"300 K": [3.5, 3.6, 3.8, 5.0], "600 K": [5.2, 5.2, 5.3, 5.9], "900 K": [6.4, 6.4, 6.5, 6.8]}, "seebeck_mass_in_electron_masses": {"300 K": [3.5, 3.5, 3.7, 4.5], "600 K": [4.5, 4.5, 4.6, 4.8], "900 K": [4.6, 4.6, 4.7, 4.7]}, "highest_power_factor_over_relaxation_time_1e10_W_per_m_K2_s": {"300 K": 8.1, "600 K": 19, "900 K": 25}, "doping_at_that_power_factor_per_cm3": {"300 K": 8e+20, "600 K": 1e+21, "900 K": 1e+21}, "seebeck_coefficient_at_that_power_factor_microvolt_per_K": {"300 K": 132, "600 K": 201, "900 K": 245}, "gap_of_these_bands_eV": 5.69}, "structure": {"origin_choice": 2, "cell": {"a": 4.218, "c": 7.408}, "sites": [["Sr", "2c", 0.25, 0.25, 0.1836], ["Br", "2c", 0.25, 0.25, 0.65], ["F", "2a", 0.75, 0.25, 0]], "relaxed_in": "r²SCAN", "starting_structure": "a calculated one from the Materials Project"}, "ground_state": {"method": "r²SCAN", "program": "dft", "energy_above_hull_meV_per_atom": 0, "magnetic_order": "none"}, "notes_on_the_results": {"notes": ["The bands have a gap of 5.69 eV, against a gap of 5.85 eV without spin–orbit coupling.", "Within 0.3 eV of their top, the valence bands have maxima at Γ (one valley) and at Γ (one valley, 0.06 eV lower).", "The highest power factor is sought among the dopings of 10¹⁷ to 10²¹ per cm³ that give the coefficient the carriers' own sign, and leave the Fermi level within 0.5 eV of the gap. At 600 and 900 K it is still rising at one of those limits."]}, "run_times": {"this_property": ["r²SCAN+SOC single point with band energies, 2 runs (6 atoms, 64 k-points): 8 s (bands at 19 k-points) and 16 s (bands at 40 k-points) on 4 vCPUs (AMD EPYC).", "r²SCAN+SOC single point with band energies (6 atoms, 64 k-points, bands at 43 k-points): 7 s on 16 vCPUs (AMD EPYC).", "BoltzTraP2, band interpolation and Boltzmann transport (6 atoms, 8 bands, 78 irreducible k-points): 5 s on 4 vCPUs (AMD EPYC).", "BoltzTraP2, band interpolation and search for valleys (6 atoms, 8 bands, 78 irreducible k-points): 3 s on 4 vCPUs (AMD EPYC).", "Together these used 4.0 vCPU-minutes."]}}